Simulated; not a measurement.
{"formula": "AgCuAl2Se4", "space_group": "I-42m", "property": "infrared spectrum", "method": {"name": "r²SCAN, from the harmonic vibrations at Γ and the Born charges", "program": "dft", "known_error": "In our tests of r²SCAN on 200 measured infrared and Raman lines of 41 crystals, half of the frequencies were within 1.6% and nine in ten within 7%, soft ones worst, but no intensity was compared with a measurement."}, "notes": ["By symmetry, the optical modes are 2A1 + 2B1, seen in Raman spectra alone; 4B2 + 6E, seen in both Raman and infrared spectra; and A2, seen in neither.", "Only a few kinds of bond are examined in naming a mode's motion, so it may also stretch others.", "The lines are at their harmonic, transverse frequencies. Stability away from Γ wasn't calculated. Intensities are areas, averaged over directions and for a mole of the formula as it's written. A relative one has the largest as 100, and is null where symmetry forbids the line. Brackets give the direction of the field that is absorbed. Only the main shares of the kinetic energy are given.", "The remaining notes are on the crystal's structure and ground state.", "r²SCAN puts Cu's and Ag's filled d levels too high, so such a compound's gap is typically 0.6 to 1.1 eV too narrow, and can close."], "structure": {"cell": {"a": 5.595, "c": 11.775}, "sites": [["Ag", "2a", 0, 0, 0], ["Cu", "2b", 0, 0, 0.5], ["Al", "4d", 0, 0.5, 0.25], ["Se", "8i", 0.2346, 0.2346, 0.368]], "relaxed_in": "r²SCAN", "starting_structure": "a calculated one from the Alexandria database"}, "values": {"infrared_active_lines": 10, "strongest_line_cm-1": 315, "its_intensity_km_per_mol": 1386, "total_intensity_km_per_mol": 1977, "highest_polar_longitudinal_frequency_cm-1": 407, "lines": [{"frequency_cm-1": 55, "symmetry": "E (⊥ c)", "relative_intensity": 0, "raman_active": true, "kinetic_energy": "Ag 46%, Se 41%"}, {"frequency_cm-1": 57, "symmetry": "B2 (∥ c)", "relative_intensity": 0, "raman_active": true, "kinetic_energy": "Ag 48%, Cu 26%, Se 25%"}, {"frequency_cm-1": 84, "symmetry": "E (⊥ c)", "relative_intensity": 0, "raman_active": true, "kinetic_energy": "Cu 56%, Se 28%"}, {"frequency_cm-1": 117, "symmetry": "B1", "relative_intensity": null, "raman_active": true, "kinetic_energy": "Se 72%, Al 28%"}, {"frequency_cm-1": 147, "symmetry": "B2 (∥ c)", "relative_intensity": 4, "raman_active": true, "kinetic_energy": "Cu 39%, Se 33%, Ag 26%"}, {"frequency_cm-1": 163, "symmetry": "E (⊥ c)", "relative_intensity": 4, "raman_active": true, "kinetic_energy": "Se 72%, Ag 25%"}, {"frequency_cm-1": 167, "symmetry": "A1", "relative_intensity": null, "raman_active": true, "kinetic_energy": "Se 100%"}, {"frequency_cm-1": 172, "symmetry": "E (⊥ c)", "relative_intensity": 4, "raman_active": true, "kinetic_energy": "Se 65%, Cu 31%", "motion": "stretches Cu–Se"}, {"frequency_cm-1": 195, "symmetry": "A1", "relative_intensity": null, "raman_active": true, "kinetic_energy": "Se 100%"}, {"frequency_cm-1": 196, "symmetry": "A2", "relative_intensity": null, "raman_active": false, "kinetic_energy": "Se 100%"}, {"frequency_cm-1": 209, "symmetry": "B2 (∥ c)", "relative_intensity": 0, "raman_active": true, "kinetic_energy": "Se 70%, Cu 23%", "motion": "stretches Cu–Se"}, {"frequency_cm-1": 308, "symmetry": "B1", "relative_intensity": null, "raman_active": true, "kinetic_energy": "Al 72%, Se 28%", "motion": "stretches Al–Se"}, {"frequency_cm-1": 315, "symmetry": "E (⊥ c)", "relative_intensity": 100, "raman_active": true, "kinetic_energy": "Al 74%, Se 26%", "motion": "stretches Al–Se"}, {"frequency_cm-1": 343, "symmetry": "E (⊥ c)", "relative_intensity": 0, "raman_active": true, "kinetic_energy": "Al 91%", "motion": "stretches Al–Se"}, {"frequency_cm-1": 385, "symmetry": "B2 (∥ c)", "relative_intensity": 31, "raman_active": true, "kinetic_energy": "Al 87%", "motion": "stretches Al–Se"}]}, "ground_state": {"method": "r²SCAN", "program": "dft", "energy_above_hull_meV_per_atom": 34, "magnetic_order": "none"}, "notes_on_the_results": {"notes": ["The Born charges, as means over directions and each element's atoms, are 1.03 for Ag, 0.92 for Cu, 2.54 for Al and −1.76 for Se. A line's dipole needn't follow from the mean Born charges, since their principal values run from −2.45 to −1.21 for Se."]}, "run_times": {"this_property": ["r²SCAN DFPT Γ-point phonons, permittivity and Born charges with their ground state (8 atoms, 147 k-points, 8×8×8 k-mesh for the density and further k-points of its own for the field's response): 3.2 min on 4 vCPUs (Intel Xeon 6975P-C)."]}}